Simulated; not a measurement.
{"formula": "Nd2Mn3Sb4S12", "space_group": "P-1", "property": "surface energy and band edges", "of": {"face": "(0 1 -1)", "terminations": ["S, with Sb at 0.30 Å beneath it as cut", "S, with S at 0.73 Å beneath it as cut"]}, "method": {"name": "r²SCAN on a slab", "program": "our DFT code", "known_error": "Magnets with a gap are untested, and on ten faces of other crystals ionisation energies were on average 0.8 eV too low in r²SCAN and 0.4 eV off in HSE06, and up to 1.7 and 1.1 too low."}, "notes": ["The slab was started in the crystal's magnetic order, and no other was tried at the face.", "The band edges are the crystal's own, and leave out the face's states in the gap, which either side may hold.", "The moments are sizes, for each element's outermost atoms, however deep those lie. Each is within a sphere whose radius is about 0.4 of its atom's shortest bond, so a change in that bond at the face changes the value by that alone.", "The cut isn't flat, but goes round some atoms.", "The slab's two sides differ, so its energy and stress are their means, and any pair of numbers is in the order of the terminations.", "The slab's atoms weren't shaken in DFT, so any distortion that orders the orbitals at the face may have been missed. In our tests with a U on six faces whose ions have a choice of orbitals, shaking lowered two surface energies, by 12 and 23%.", "The band edges leave out the 4f levels of Nd, which may really lie in the gap and set the ionisation energy or the affinity.", "The slab is bare and stoichiometric. A learned potential (PET-OMat) chose its cut and starting positions, from which r²SCAN relaxed it, with its middle held. A reconstruction may have been missed.", "The values leave out spin–orbit coupling.", "The remaining notes are on the crystal's structure and ground state.", "Nd is calculated as trivalent, with its 4f electrons held in the core, so their moment and levels are left out. Its PAW file is pslibrary's, regenerated with an added f projector that was set by agreement with VASP.", "The ground state's values with spin–orbit coupling are our DFT code's without it, plus the changes that VASP finds in r²SCAN, since our DFT code can't add it with our PAW files that hold 4f electrons in the core.", "r²SCAN can choose the wrong magnetic order, or give one to a crystal that really has none."], "caution": "Some of these results are doubtful; see the notes after them.", "structure": {"cell": {"a": 3.906, "b": 10.227, "c": 12.167, "alpha": 93.58, "beta": 98.3, "gamma": 100.84}, "sites": [["Nd", "2i", 0.1168, 0.3446, 0.8614], ["Mn", "1a", 0, 0, 0], ["Mn", "2i", 0.2267, 0.9947, 0.3827], ["Sb", "2i", 0.273, 0.7365, 0.82], ["Sb", "2i", 0.4855, 0.6652, 0.4488], ["S", "2i", 0.0912, 0.4717, 0.6505], ["S", "2i", 0.1369, 0.0849, 0.1966], ["S", "2i", 0.1856, 0.8626, 0.5441], ["S", "2i", 0.265, 0.4405, 0.103], ["S", "2i", 0.4148, 0.821, 0.0231], ["S", "2i", 0.4834, 0.1956, 0.7101]], "relaxed_in": "r²SCAN", "starting_structure": "a measured one from the Crystallography Open Database", "slab": {"atoms": 126, "thickness_A": 24.2, "surface_cell": {"a": 7.81, "b": 15.4, "gamma": 76.2}}}, "values": {"mean_surface_energy_J_per_m2": 0.36, "ionisation_energy_eV": [5.16, 5.12], "electron_affinity_eV": [3.95, 3.91], "empty_surface_states_below_conduction_bottom_eV": 0.92, "mean_tensile_surface_stress_averaged_over_directions_N_per_m": 0.5, "outer_atoms_move_out_from_slab_middle_A": [{"S": 0.18}, {"S": -0.05}], "moment_within_spheres_of_topmost_atoms_μB": [{"Mn": 4.14}, {"Mn": 4.25}], "their_moment_within_spheres_in_the_crystal_μB": [{"Mn": 4.23}, {"Mn": 4.25}]}, "ground_state": {"method": "r²SCAN", "program": "our DFT code", "energy_above_hull_meV_per_atom": 10, "magnetic_order_without_4f_moments": "antiferromagnetic"}, "notes_on_the_results": {"notes": ["The slab has a gap of at most 0.4 eV. That may be because its faces have states of their own or charge passes between them, but also because its d or f electrons have filled other orbitals than in the crystal, so all its values are doubtful.", "A calculation of the band edges in HSE06 failed.", "The cut breaks 3.4 Nd–S (2.99 to 3.00 Å), 3.4 Sb–S (2.81 to 2.89 Å) and 1.7 Mn–S (2.50 Å) bonds per nm², besides 1.7 Sb–S (3.20 Å) contacts, for the two new faces together.", "Another cut of this face, which the learned potential puts about as low or lower, wasn't calculated to the end or failed a check.", "The remaining notes are on the crystal's structure and ground state.", "The crystal's relaxation began in space group C2/m with 21 atoms in the primitive cell, and didn't keep that symmetry.", "Without a U, the gap in r²SCAN of a compound with moments on an open d shell can be several times too narrow."]}, "run_times": {"this_property": ["The learned potential PET-OMat, first guess at the structure, which DFT may not use (42 atoms): 11 s on 4 vCPUs (Intel Xeon).", "The learned potential PET-OMat, screening and relaxations of candidate slabs, 4 runs: from 2.0 min (at most 96 atoms, 1 face) to 11 min (at most 200 atoms, 9 faces) on 16 vCPUs, summing to 20 min.", "Our DFT code, r²SCAN relaxation in a fixed cell, 5 runs (spin-polarised, cell with vacuum): from 90 s (42 atoms, 6 k-points, 7 steps) to 7.1 min (126 atoms, 6 k-points, 8 steps) on 16 vCPUs (Intel Xeon), summing to 20 min.", "Our DFT code, r²SCAN relaxation in a fixed cell (252 atoms, 1 k-point, spin-polarised, cell with vacuum, 7 steps): 7.6 min on 32 vCPUs (Intel Xeon).", "Our DFT code, r²SCAN single point, 17 runs (spin-polarised): from 10 s (42 atoms, 18 k-points) to 10 min (168 atoms, 4 k-points, cell with vacuum) on 16 vCPUs, summing to 48 min.", "Our DFT code, r²SCAN single point, 2 runs (spin-polarised, cell with vacuum): 9.3 min (252 atoms, 4 k-points) and 18 min (126 atoms, 28 k-points) on 32 vCPUs (Intel Xeon).", "Our DFT code, r²SCAN single point with band energies (252 atoms, 4 k-points, bands at 8 k-points, spin-polarised, cell with vacuum): 17 min on 32 vCPUs (Intel Xeon).", "Our DFT code, r²SCAN single point with band energies, 3 runs (spin-polarised): from 22 s (42 atoms, 12 k-points, bands at 1 k-point) to 28 min (126 atoms, 8 k-points, bands at 17 k-points, cell with vacuum) on 16 vCPUs (Intel Xeon), summing to 35 min.", "Our DFT code, HSE06 single point with band energies (42 atoms, 6 k-points, bands at 4 k-points, spin-polarised): 20 min on 32 vCPUs (Intel Xeon).", "Our DFT code, HSE06 single point, out of memory, 2 runs (spin-polarised, cell with vacuum): 12 s (168 atoms, 1 k-point) and 16 s (84 atoms, 6 k-points) on 16 vCPUs (Intel Xeon).", "Our DFT code, HSE06 single point, unfinished (42 atoms, 6 k-points, spin-polarised, cell with vacuum): 13 h on 16 vCPUs (Intel Xeon).", "Together these used 272 vCPU-hours.", "These runs were for 4 cuts of its faces together."]}}